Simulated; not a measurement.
{"formula": "YAgAu2", "space_group": "Pmmn", "property": "relaxed structure and formation energy", "method": {"name": "r²SCAN", "program": "dft", "known_error": "On alloys and other crystals with few anions or none in our tests, it missed measured formation enthalpies by 0.05 eV per atom and volumes by 1.5% on average. Its competing phases and elements may have used any of our builds. Put on one zero, their energies agreed within 0.13 meV per atom in nine of ten, but about one magnetic run in fifty ended in another state."}, "notes": ["A learned potential took the relaxation's first steps, and DFT finished it. No distortion of lower symmetry was looked for, except any that an order of spins or orbitals brings, so the crystal may be unstable against one.", "The values with spin–orbit coupling rest on a further run, with no atom moved. All the others leave it out.", "The hull is built from a list of measured and predicted phases of these elements, in the same method. Most of those were relaxed by a learned potential and then loosely by DFT, which in a few left the potential's cell as it was.", "In our tests the cohesive energies of 22 transition metals missed by 0.4 eV per atom on average, and a compound carries its elements' errors in proportion.", "The states at the Fermi level are averaged over about 0.1 eV.", "The formation energy is relative to hcp Y (ferromagnetic in r²SCAN, unlike the real metal; the moments lower that metal by about 40 meV per Y atom), fcc Ag and fcc Au."], "values": {"formation_energy_eV_per_atom": -0.65, "energy_above_hull_meV_per_atom": 39, "cohesive_energy_eV_per_atom": 4.11, "band_gap_eV": 0.0, "states_at_fermi_level_per_eV_per_atom": 0.4, "unenhanced_sommerfeld_coefficient_mJ_per_K2_per_mol_of_atoms": 0.94, "density_g_per_cm3": 12.26, "volume_Å3_per_atom": 20.01, "magnetic_order": "none", "formation_energy_with_spin_orbit_eV_per_atom": -0.652, "band_gap_with_spin_orbit_eV": 0.0, "states_at_fermi_level_with_spin_orbit_per_eV_per_atom": 0.43, "dimensions_of_bonding": 3, "is_polar": false, "nearest_neighbours_Å": {"Ag–Au": 2.9, "Y–Au": 2.98}, "neighbours": {"Y": "8 Au (2 at 2.98, 4 at 3.01 and 2 at 3.03 Å) and 4 Ag (2 at 3.11 and 2 at 3.22 Å) [anticuboctahedron]", "Ag": "8 Au (2 at 2.90 and 6 at 3.03 Å) and 4 Y (2 at 3.11 and 2 at 3.22 Å) [anticuboctahedron]", "Au": "4 Ag (1 at 2.90 and 3 at 3.03 Å), 4 Y (1 at 2.98, 2 at 3.01 and 1 at 3.03 Å) and 4 Au (2 at 3.08, 1 at 3.14 and 1 at 3.29 Å) [anticuboctahedron]"}, "lowest_mixture_of_other_formulas": [{"formula": "YAu2", "space_group": "I4/mmm", "share_of_atoms": 0.75, "formation_energy_eV_per_atom": -0.919, "structure_is_from": "the Materials Project"}, {"formula": "Ag", "share_of_atoms": 0.25}], "energy_above_that_mixture_meV_per_atom": 39}, "structure": {"origin_choice": 2, "cell": {"a": 4.949, "b": 6.436, "c": 5.025}, "sites": [["Y", "2a", 0.25, 0.25, 0.1778], ["Ag", "2b", 0.25, 0.75, 0.198], ["Au", "4e", 0.25, 0.5058, 0.6832]], "relaxed_in": "r²SCAN", "before_relaxation": {"source": "a calculated one from the Open Quantum Materials Database", "space_group": "Pmmn", "origin_choice": 2, "cell": {"a": 5.018, "b": 6.333, "c": 5.106}, "sites": [["Y", "2a", 0.25, 0.25, 0.1744], ["Ag", "2b", 0.25, 0.75, 0.1923], ["Au", "4e", 0.25, 0.5055, 0.6801]]}}, "notes_on_the_results": {"notes": ["Another structure of this formula, one built by analogy with a form of SmAgAu₂, in space group Fm-3m, lies 15 meV per atom above the crystal.", "No lower state came from starting with parallel or opposed spins."]}, "run_times": {"relaxation_and_ground_state": ["The learned potential PET-MAD, first guess at the structure, which DFT may not use (8 atoms): 11 s on 4 vCPUs (AMD EPYC).", "r²SCAN single point, 10 runs (8 atoms): from 8 s (200 k-points, light settings) to 20 s (200 k-points, spin-polarised, light settings) on 4 vCPUs (AMD EPYC), summing to 2.2 min.", "r²SCAN single point, 4 runs (16 atoms, spin-polarised, light settings): from 13 s (96 k-points) to 17 s (120 k-points) on 16 vCPUs (AMD EPYC), summing to 57 s.", "r²SCAN relaxation (8 atoms, 240 k-points, 5 steps): 9 s on 16 vCPUs (AMD EPYC).", "r²SCAN single point with band energies (8 atoms, 256 k-points, bands at 260 k-points): 11 s on 16 vCPUs (AMD EPYC).", "r²SCAN single point with density of states (8 atoms, 108 k-points, 864-point k-mesh for the density of states): 17 s on 4 vCPUs (AMD EPYC).", "r²SCAN+SOC single point with density of states (8 atoms, 108 k-points, 864-point k-mesh for the density of states): 26 s on 16 vCPUs (AMD EPYC).", "Together these used 38 vCPU-minutes."]}}